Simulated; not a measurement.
{"formula": "Bi2AlTe2BrCl4", "space_group": "C2/c", "property": "orbital make-up of the electronic states", "method": {"name": "r²SCAN+rVV10, with Löwdin's projections of the states", "program": "our DFT code", "known_error": "In our tests on 61 crystals, our DFT code and VASP agreed within 0.05 eV on a centre and 1 point on a share nine times in ten, but another choice of orbitals often changes a share by 10 to 60% of itself, and typically moves a centre by 0.1 eV, or by 0.3 for an early metal's d and 0.7 for a metal's p."}, "notes": ["Our DFT code projects the states on free atoms' orbitals, made orthogonal by Löwdin's method, and our own script averages over energy, so counts and shares are approximate.", "A shell's centre is the mean energy of the middle 80% of its filled states, over all its element's atoms, and its marks are the means around their 10% and 90% points. Its count includes its share of the bonds, so a formally empty shell has one too.", "Energies are from the valence-band top, and states are counted down to −17 eV. A shell may have gaps between its marks, so its centre is a mean and needn't be a level. Weight in a distant band can pull a mark far out, and the centre too.", "The shares of the highest filled and the lowest empty state are means over any states that are degenerate with them. Those within 0.3 eV can differ, since a flatter band nearby can outweigh that state.", "The rest of the states lies in shells that aren't named, such as most elements' outer s, or in no orbital, as between the atoms.", "These states are calculated without spin–orbit coupling, which would split Bi 6p, Br 4p and Te 5p, and could mix or swap the make-up of the band edges.", "The remaining notes are on the crystal's structure and ground state.", "The ground state's band edges weren't searched for again with spin–orbit coupling, so its gap with that may be too wide. The ground state's two gaps alone don't show whether spin–orbit coupling has inverted the bands.", "Without spin–orbit coupling, the gap in r²SCAN+rVV10 of a compound of Pb, Bi or Po can be far wider than the real one, as it is in PbTe and Bi₂Te₃.", "With spin–orbit coupling a gap in r²SCAN+rVV10 is usually too narrow, unless the bands are inverted, so it needn't be nearer the real one than the gap without."], "structure": {"cell": {"a": 21.138, "b": 8.539, "c": 13.392, "beta": 99.06}, "sites": [["Bi", "8f", 0.0614, 0.1273, 0.1128], ["Bi", "8f", 0.067, 0.378, 0.6124], ["Al", "8f", 0.2339, 0.3757, 0.1754], ["Te", "8f", 0.0736, 0.3729, 0.9585], ["Te", "8f", 0.0798, 0.1234, 0.4641], ["Br", "4e", 0, 0.3749, 0.25], ["Br", "4e", 0, 0.8754, 0.25], ["Cl", "8f", 0.1658, 0.13, 0.766], ["Cl", "8f", 0.1691, 0.3846, 0.2831], ["Cl", "8f", 0.2097, 0.1614, 0.0923], ["Cl", "8f", 0.2159, 0.4177, 0.5829]], "relaxed_in": "r²SCAN+rVV10", "starting_structure": "a measured one from the Crystallography Open Database"}, "values": {"filled_shells": {"Bi 6s": {"electrons_per_atom": 1.9, "centre_eV": -10.32, "lower_mark_eV": -12.4, "upper_mark_eV": -5.1}, "Bi 6p": {"electrons_per_atom": 2.4, "centre_eV": null, "lower_mark_eV": null, "upper_mark_eV": -0.9}, "Al 3p": {"electrons_per_atom": 1.5, "centre_eV": null, "lower_mark_eV": null, "upper_mark_eV": -3.2}, "Te 5s": {"electrons_per_atom": 1.9, "centre_eV": -10.26, "lower_mark_eV": -12.4, "upper_mark_eV": -6.8}, "Te 5p": {"electrons_per_atom": 4.1, "centre_eV": -1.82, "lower_mark_eV": -4.9, "upper_mark_eV": -0.6}, "Br 4p": {"electrons_per_atom": 5.5, "centre_eV": -2.24, "lower_mark_eV": -4.0, "upper_mark_eV": -0.8}, "Cl 3p": {"electrons_per_atom": 5.5, "centre_eV": -2.83, "lower_mark_eV": -4.6, "upper_mark_eV": -1.6}}, "shares_within_0.3_eV_of_the_valence_band_top_percent": {"Te 5p": 44, "Br 4p": 29, "Bi 6p": 18, "Bi 6s": 5, "Cl 3p": 2, "the rest": 1}, "shares_within_0.3_eV_of_the_conduction_band_bottom_percent": {"Bi 6p": 65, "Te 5p": 16, "Te 5s": 4, "Br 4p": 2, "Cl 3p": 2, "Bi 6s": 2, "the rest": 8}, "shares_of_the_highest_filled_state_percent": {"Te 5p": 43, "Br 4p": 33, "Bi 6p": 16, "Bi 6s": 5, "Cl 3p": 1, "the rest": 1}, "shares_of_the_lowest_empty_state_percent": {"Bi 6p": 69, "Te 5p": 11, "Te 5s": 6, "Cl 3p": 2, "Bi 6s": 2, "the rest": 10}}, "ground_state": {"method": "r²SCAN+rVV10", "program": "our DFT code", "energy_above_hull_meV_per_atom": 2, "magnetic_order": "none"}, "notes_on_the_results": {"notes": ["Part of Bi 6p lies far down, among the s bands, which pull its lower mark down to −8.7 eV, and can pull its centre too, which comes out at −3.01 eV, so neither is given as a value.", "Part of Al 3p lies far down, among the s bands, which pull its lower mark down to −15.2 eV, and can pull its centre too, which comes out at −8.79 eV, so neither is given as a value."]}, "run_times": {"this_property": ["Our DFT code, r²SCAN+rVV10 single point with density of states (40 atoms, 48 k-points, 245-point k-mesh for the density of states): 5.1 min on 16 vCPUs (AMD EPYC)."]}}